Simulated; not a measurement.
{"material": "amorphous Si₃₉Ge₂₅S₃₆", "family": "selector and phase-change alloys", "design": {"base": "Ge", "second": "Si", "second_percent": 39, "third": "S", "third_percent": 36, "fourth": null, "fourth_percent": 0}, "nominal_atomic_percent": {"Ge": 25.0, "S": 36.0, "Si": 39.0}, "method": "One cell of this glass, which learned potentials quenched from the melt and DFT then relaxed. One cell's values scatter about the glass's. The melts were cooled under a load, which was chosen to bring six trial glasses near their measured densities. So fast a quench leaves more disorder than a real glass has, and the composition may really crystallise or unmix. VASP then calculated the cells in r²SCAN+rVV10 at one k-point, without spin. A cell counts as relaxed if no force is over 0.15 eV/Å. A learned potential proposes how the ions follow a strain or a field, and directions in which it slides are pinned. That can leave one cell's modulus a fifth too high. The moduli are Voigt's averages, an upper bound. Neighbours are counted within 0.4 Å of the sum of their covalent radii but not across four-membered rings, and their means are over the atoms. The mean bond length averages each kind of bond's median. The formation energy is from the elements' crystals and molecules, whose runs had their own cutoff and k-meshes, with no correction. The electrons' responses are plain r²SCAN's. The spectrum is of independent electrons on a finer mesh, with the empty bands raised by HSE06's shift. Tauc's line is fitted where α is 100,000 to 400,000 per cm. The index is at 1550 nm, from that spectrum alone. The index leaves out the defects' absorption, below the Tauc gap or under 0.25 eV in r²SCAN. A nearly gapless cell's index can be a fifth from the others'.", "check_against_measurements": {"summary": "Against measurements on chalcogenide films and glasses, this method's mean error, and its root-mean-square error in a change, were: density 3% low and 4% (32 cases, and 1 with no value); Young's modulus 14% low and 20% (32 cases); index 7% high and 11% (18 cases); dielectric constant κ 4% high and 24% (8 cases, and 2 with no value); Tauc gap 22% low and 29% (27 cases). Over amorphous materials of all sorts, they were 1% high and 2% for 50 bond lengths, and 1% high and 13% for 53 coordination numbers. Between like materials the Tauc gap did no better than predicting no change. There were too few cases to judge dielectric constant κ. No formation energy or thermal conductivity was compared.", "properties": {"density": {"bar": "met", "least_change_taken_as_resolved": "10%"}, "Young's modulus": {"bar": "missed, with an error in a change of 20%, against a bar of 13% and 44% for predicting no change", "least_change_taken_as_resolved": "22%"}, "refractive index": {"bar": "missed, with an error in a change of 11%, against a bar of 3.5% and 22% for predicting no change", "least_change_taken_as_resolved": "13%"}, "mean bond length": {"bar": "missed, with an error in a change of 2.7% among films, against a bar of 2% and 22% for predicting no change", "least_change_taken_as_resolved": "4%"}, "mean coordination number": {"bar": "missed, with an error in a change of 13% (15% among films), against a bar of 10% and 69% for predicting no change", "least_change_taken_as_resolved": "17%"}}, "failed": {"Tauc gap, between like materials": "an error in a change of 29%, against a bar of 9% and 24% for predicting no change"}}, "atoms_in_the_cell": {"Ge": 25, "S": 36, "Si": 39}, "density_g_per_cm3": 2.977, "youngs_modulus_gpa": 57.74, "mean_coordination": 3.28, "mean_bond_length_angstrom": 2.317, "formation_energy_ev_per_atom": -0.178, "bulk_modulus_gpa": 35.943, "shear_modulus_gpa": 23.428, "failures": [], "structure_from_the_learned_potential": {"cubic_cell_side_angstrom": 13.185, "positions_angstrom": {"Ge": [[9.367, 4.365, 0.059], [4.555, 4.67, 7.047], [9.387, 0.35, 9.989], [11.07, 0.472, 11.903], [9.766, 2.482, 2.821], [5.703, 4.43, 9.308], [0.088, 1.937, 5.824], [6.088, 12.237, 3.589], [3.839, 6.351, 1.592], [12.173, 9.82, 1.623], [2.325, 10.08, 3.648], [5.854, 1.624, 3.297], [11.972, 4.965, 10.008], [10.889, 1.861, 6.181], [8.969, 11.477, 0.757], [9.752, 9.568, 4.497], [1.616, 5.362, 4.765], [8.602, 9.169, 2.191], [4.882, 3.559, 4.737], [9.692, 1.933, 0.403], [2.098, 5.009, 7.153], [7.599, 0.553, 0.255], [9.096, 11.852, 5.162], [11.151, 5.65, 1.316], [10.547, 8.05, 1.13]], "S": [[10.731, 11.95, 6.864], [12.516, 2.668, 9.292], [4.384, 5.878, 10.573], [10.132, 5.57, 4.93], [5.542, 11.607, 5.755], [8.788, 4.593, 11.067], [0.975, 12.96, 9.351], [2.356, 0.448, 3.433], [0.292, 7.185, 4.707], [1.599, 7.036, 1.135], [7.113, 6.4, 8.779], [11.937, 5.49, 7.685], [7.066, 4.516, 4.835], [4.596, 11.617, 9.814], [6.855, 7.87, 5.646], [8.856, 3.829, 7.921], [0.548, 9.925, 6.886], [4.04, 1.854, 9.451], [10.952, 9.965, 9.437], [1.767, 7.091, 7.929], [1.142, 5.387, 10.309], [5.145, 8.136, 1.335], [11.757, 12.949, 3.139], [6.412, 8.776, 11.198], [0.242, 1.682, 0.833], [5.488, 11.171, 0.021], [3.071, 3.372, 1.793], [7.725, 10.727, 8.219], [3.052, 0.069, 6.729], [4.726, 8.538, 8.179], [3.327, 8.659, 5.071], [7.306, 1.051, 7.236], [8.527, 10.91, 11.758], [10.454, 7.897, 12.033], [3.017, 9.112, 11.586], [0.49, 11.55, 12.096]], "Si": [[1.249, 9.158, 1.672], [1.563, 1.99, 12.319], [5.683, 6.92, 7.137], [0.267, 5.223, 0.723], [2.024, 10.386, 13.02], [5.48, 1.679, 0.902], [7.335, 4.956, 1.248], [11.132, 4.395, 3.427], [5.533, 7.487, 9.822], [10.54, 4.256, 6.627], [11.646, 11.331, 12.921], [3.557, 11.946, 0.629], [5.833, 3.755, 13.064], [4.837, 10.218, 11.429], [6.195, 6.491, 4.174], [11.727, 10.837, 3.723], [3.947, 5.666, 3.913], [3.687, 11.973, 2.97], [4.944, 0.342, 10.761], [0.944, 3.348, 1.957], [1.406, 13.185, 5.311], [0.529, 10.986, 5.016], [7.334, 12.154, 6.67], [9.676, 11.498, 8.661], [0.955, 2.963, 7.806], [2.295, 1.146, 8.384], [10.139, 0.645, 4.23], [1.535, 4.377, 12.102], [9.282, 1.699, 7.953], [7.551, 3.365, 2.998], [1.498, 8.195, 6.138], [3.694, 0.82, 12.731], [6.984, 7.233, 2.083], [0.031, 1.125, 10.755], [3.643, 4.599, 0.005], [0.109, 3.605, 4.077], [7.259, 0.944, 11.053], [10.402, 9.955, 11.496], [7.042, 3.32, 11.077]]}}, "structure_relaxed_by_dft": {"cubic_cell_side_angstrom": 13.138, "positions_angstrom": {"Ge": [[9.342, 4.346, 0.021], [4.521, 4.699, 7.027], [9.399, 0.373, 9.93], [11.047, 0.465, 11.882], [9.739, 2.452, 2.786], [5.728, 4.414, 9.233], [0.037, 1.95, 5.809], [6.076, 12.107, 3.659], [3.798, 6.33, 1.575], [12.133, 9.836, 1.659], [2.327, 10.043, 3.667], [5.86, 1.547, 3.306], [11.926, 4.946, 9.987], [10.779, 1.898, 6.105], [8.908, 11.444, 0.775], [9.711, 9.476, 4.543], [1.602, 5.414, 4.749], [8.565, 9.127, 2.203], [4.857, 3.494, 4.783], [9.704, 1.927, 0.373], [2.074, 5.036, 7.151], [7.616, 0.549, 0.21], [9.012, 11.765, 5.125], [11.112, 5.619, 1.263], [10.512, 8.047, 1.12]], "S": [[10.705, 11.922, 6.808], [12.433, 2.636, 9.26], [4.413, 5.837, 10.541], [10.122, 5.623, 4.852], [5.49, 11.488, 5.819], [8.724, 4.6, 10.986], [0.923, 12.899, 9.222], [2.3, 0.441, 3.371], [0.278, 7.255, 4.695], [1.583, 7.028, 1.106], [7.099, 6.384, 8.736], [11.902, 5.429, 7.619], [7.032, 4.462, 4.819], [4.5, 11.545, 9.787], [6.814, 7.813, 5.592], [8.764, 3.84, 7.83], [0.596, 9.976, 6.922], [3.963, 1.869, 9.483], [10.989, 9.986, 9.431], [1.722, 7.114, 7.933], [1.149, 5.376, 10.267], [5.101, 8.133, 1.388], [11.712, 12.909, 3.16], [6.407, 8.73, 11.193], [0.234, 1.68, 0.797], [5.49, 11.145, 0.024], [3.099, 3.263, 1.767], [7.74, 10.682, 8.258], [3.079, 0.216, 6.643], [4.712, 8.535, 8.171], [3.343, 8.647, 5.12], [7.215, 1.028, 7.269], [8.484, 10.87, 11.707], [10.457, 7.868, 11.971], [3.034, 9.013, 11.613], [0.506, 11.481, 11.995]], "Si": [[1.237, 9.121, 1.684], [1.593, 1.959, 12.246], [5.656, 6.932, 7.122], [0.304, 5.182, 0.703], [2.024, 10.346, 12.973], [5.535, 1.646, 0.901], [7.307, 4.944, 1.208], [11.1, 4.382, 3.389], [5.533, 7.466, 9.803], [10.453, 4.282, 6.544], [11.62, 11.305, 12.906], [3.556, 11.912, 0.632], [5.813, 3.721, 12.991], [4.817, 10.166, 11.404], [6.125, 6.411, 4.157], [11.672, 10.798, 3.777], [3.9, 5.58, 3.867], [3.681, 11.935, 2.972], [4.937, 0.306, 10.706], [0.978, 3.319, 1.955], [1.394, 0.035, 5.278], [0.534, 10.968, 5.025], [7.291, 12.077, 6.695], [9.69, 11.475, 8.631], [0.919, 2.984, 7.786], [2.264, 1.173, 8.343], [10.051, 0.621, 4.211], [1.565, 4.34, 12.033], [9.208, 1.717, 7.908], [7.518, 3.344, 2.952], [1.492, 8.23, 6.148], [3.723, 0.816, 12.686], [6.937, 7.181, 2.082], [0.049, 1.084, 10.693], [3.635, 4.553, 0.018], [0.122, 3.624, 4.061], [7.255, 0.887, 10.962], [10.376, 9.937, 11.475], [7.027, 3.267, 11.014]]}}, "run_times": ["melt and quench on a learned NEP in LAMMPS, and an anneal on PET-MAD-S 1.6, 6 runs (100 atoms): 1,115 to 1,216 s each on 4 vCPUs (AMD EPYC).", "r²SCAN+rVV10 relaxation in VASP, 6 runs (100 atoms): 193 to 532 s each on 16 vCPUs (AMD EPYC, Intel Xeon).", "r²SCAN response to a field in VASP, 4 runs (100 atoms): 856 to 1,923 s each on 16 vCPUs (AMD EPYC, Intel Xeon).", "r²SCAN+rVV10 force constants in VASP, 4 runs (100 atoms): 270 to 729 s each on 16 vCPUs (AMD EPYC, Intel Xeon).", "r²SCAN+rVV10 elastic constants in VASP, 6 runs (100 atoms): 601 to 1,059 s each on 16 vCPUs (AMD EPYC, Intel Xeon).", "HSE06 levels in VASP, 4 runs (100 atoms): 80 to 102 s each on 16 vCPUs (AMD EPYC, Intel Xeon).", "r²SCAN optical spectrum in VASP, 4 runs (100 atoms): 303 to 732 s each on 16 vCPUs (AMD EPYC)."]}